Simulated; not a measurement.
{"formula": "Sr2ScTaO6", "space_group": "P2_1/c", "property": "phonon spectrum", "method": {"name": "harmonic phonons by finite displacements in r²SCAN", "program": "The DFT code for the forces and phonopy 4.13 for the interpolation, with our own scripts for the force constants and sums", "known_error": "In our tests of r²SCAN on insulators without moments, the highest optical frequency at Γ, without any longitudinal shift, was typically 1.3% from the measured one (91 crystals) and the entropy at 298 K 1.2% (62), with nine in ten within about 6 and 4%, but one soft polar mode was 30% too low."}, "notes": ["The force constants are from frozen waves at 8 distinct wavevectors, on a superlattice that is at least 11 Å across.", "The LO–TO splitting is from Born charges and ε∞ found by perturbation theory with r²SCAN.", "The sums over the modes are given whether or not the crystal survives to each temperature, and leave out anharmonicity and thermal expansion.", "An instability between the calculated wavevectors could be missed, as could a weak one to a uniform strain.", "The Debye temperature is that of a Debye spectrum with the same mean frequency, and can lie far from the usual one, which rests on the sound waves.", "The dispersion's lines are in the reciprocal axes of the conventional cell, and run from Γ up to the wave that doubles the primitive cell. A point with * is interpolated, which is least sure for the lowest branches, and can make a real mode imaginary. At ζ = 0 the longitudinal modes have their shift for that direction.", "Wavevectors q are in the reciprocal axes of the conventional cell.", "The values leave out spin–orbit coupling.", "The remaining notes are on the crystal's structure and ground state.", "In a wide-gap oxide of Ti, V, Nb, Ta, Mo or W, the gap in r²SCAN is typically 0 to 15% below the measured edge of absorption, by our tests."], "values": {"has_imaginary_modes": false, "highest_frequency_cm-1": 832, "optical_frequencies_at_gamma_cm-1": [79, 91, 91, 98, 104, 108, 111, 118, 121, 126, 132, 135, 136, 141, 141, 151, 163, 167, 220, 220, 221, 224, 224, 226, 229, 250, 256, 259, 265, 273, 281, 290, 312, 335, 339, 341, 342, 369, 388, 402, 414, 424, 432, 456, 466, 529, 529, 542, 544, 548, 557, 576, 577, 583, 746, 811, 832], "frequencies_at_zone_boundary_cm-1": {"q = (0, 0, 1/2)": [63, 63, 70, 70, 101, 101, 109, 109, 113, 113, 119, 119, 124, 124, 147, 147, 157, 157, 162, 162, 167, 167, 223, 223, 237, 237, 241, 241, 252, 252, 271, 271, 286, 286, 306, 306, 339, 339, 342, 342, 401, 401, 419, 419, 441, 441, 454, 454, 536, 536, 551, 551, 560, 560, 580, 580, 743, 743, 823, 823], "q = (1/2, 0, 0)": [73, 83, 84, 87, 95, 96, 97, 104, 107, 110, 111, 120, 134, 147, 148, 164, 166, 167, 167, 181, 183, 191, 200, 207, 222, 230, 250, 266, 276, 289, 291, 293, 313, 314, 322, 322, 326, 330, 340, 350, 375, 376, 394, 400, 440, 443, 475, 476, 534, 535, 540, 540, 579, 581, 584, 587, 760, 761, 817, 817], "q = (1/2, 0, 1/2)": [76, 76, 86, 86, 99, 99, 104, 104, 108, 108, 126, 126, 134, 134, 146, 146, 158, 158, 174, 174, 180, 180, 208, 208, 236, 236, 258, 258, 269, 269, 284, 284, 297, 297, 330, 330, 340, 340, 344, 344, 381, 381, 391, 391, 457, 457, 467, 467, 534, 534, 539, 539, 573, 573, 581, 581, 756, 756, 816, 816], "q = (1/2, 1/2, 1/2)": [77, 77, 90, 90, 91, 91, 107, 107, 110, 110, 127, 127, 132, 132, 133, 133, 135, 135, 184, 184, 219, 219, 225, 225, 240, 240, 255, 255, 264, 264, 276, 276, 284, 284, 307, 307, 346, 346, 368, 368, 389, 389, 395, 395, 456, 456, 467, 467, 529, 529, 536, 536, 539, 539, 584, 584, 747, 747, 810, 810], "q = (0, 1/2, 1/2)": [81, 81, 90, 90, 91, 91, 105, 105, 105, 105, 122, 122, 149, 149, 163, 163, 169, 169, 179, 179, 188, 188, 232, 232, 232, 232, 246, 246, 278, 278, 296, 296, 307, 307, 315, 315, 334, 334, 352, 352, 385, 385, 400, 400, 425, 425, 464, 464, 536, 536, 542, 542, 583, 583, 588, 588, 760, 760, 816, 816], "q = (0, 1/2, 0)": [86, 86, 86, 86, 100, 100, 101, 101, 111, 111, 127, 127, 137, 137, 162, 162, 165, 165, 172, 172, 184, 184, 225, 225, 243, 243, 262, 262, 268, 268, 291, 291, 297, 297, 320, 320, 325, 325, 353, 353, 381, 381, 405, 405, 442, 442, 456, 456, 537, 537, 541, 541, 569, 569, 588, 588, 755, 755, 815, 815], "q = (1/2, 1/2, 0)": [89, 89, 95, 95, 97, 97, 99, 99, 105, 105, 118, 118, 137, 137, 138, 138, 172, 172, 180, 180, 196, 196, 224, 224, 253, 253, 259, 259, 267, 267, 283, 283, 301, 301, 331, 331, 351, 351, 353, 353, 376, 376, 380, 380, 460, 460, 464, 464, 531, 531, 535, 535, 554, 554, 585, 585, 756, 756, 807, 807]}, "dispersion_cm-1": {"(ζ, 0, 0)": {"ζ = 0": [0, 0, 0, 79, 91, 91, 98, 104, 108, 111, 118, 123, 126, 132, 135, 139, 141, 141, 157, 163, 167, 220, 221, 222, 224, 224, 226, 249, 256, 259, 265, 267, 281, 290, 308, 329, 335, 340, 342, 369, 387, 402, 414, 424, 432, 446, 456, 466, 529, 529, 542, 545, 552, 576, 577, 583, 739, 746, 811, 832], "ζ = 1/4*": [54, 56, 89, 90, 93, 100, 104, 107, 110, 110, 118, 123, 132, 136, 145, 146, 153, 153, 154, 162, 173, 185, 219, 223, 231, 235, 245, 250, 263, 263, 282, 293, 297, 307, 312, 317, 328, 335, 342, 349, 381, 390, 403, 416, 434, 456, 463, 467, 531, 537, 539, 549, 564, 578, 579, 584, 747, 750, 813, 828], "ζ = 1/2": [73, 83, 84, 87, 95, 96, 97, 104, 107, 110, 111, 120, 134, 147, 148, 164, 166, 167, 167, 181, 183, 191, 200, 207, 222, 230, 250, 266, 276, 289, 291, 293, 313, 314, 322, 322, 326, 330, 340, 350, 375, 376, 394, 400, 440, 443, 475, 476, 534, 535, 540, 540, 579, 581, 584, 587, 760, 761, 817, 817]}, "(0, ζ, 0)": {"ζ = 0": [0, 0, 0, 79, 91, 91, 98, 106, 108, 111, 118, 121, 131, 135, 136, 137, 141, 151, 151, 163, 167, 220, 221, 224, 224, 226, 229, 250, 251, 256, 262, 273, 279, 290, 312, 329, 339, 341, 342, 369, 388, 402, 414, 424, 425, 432, 456, 467, 529, 529, 544, 548, 557, 576, 577, 583, 735, 746, 811, 832], "ζ = 1/4*": [51, 54, 80, 86, 94, 98, 103, 107, 112, 116, 123, 125, 131, 136, 143, 144, 152, 153, 163, 167, 170, 212, 224, 225, 235, 235, 240, 255, 265, 271, 273, 283, 287, 296, 310, 320, 333, 334, 342, 368, 382, 386, 412, 424, 425, 438, 458, 463, 531, 539, 544, 545, 552, 577, 581, 588, 742, 752, 808, 829], "ζ = 1/2": [86, 86, 86, 86, 100, 100, 101, 101, 111, 111, 127, 127, 137, 137, 162, 162, 165, 165, 172, 172, 184, 184, 225, 225, 243, 243, 262, 262, 268, 268, 291, 291, 297, 297, 320, 320, 325, 325, 353, 353, 381, 381, 405, 405, 442, 442, 456, 456, 537, 537, 541, 541, 569, 569, 588, 588, 755, 755, 815, 815]}, "(0, 0, ζ)": {"ζ = 0": [0, 0, 0, 79, 91, 91, 98, 104, 108, 111, 118, 123, 126, 132, 135, 141, 141, 150, 152, 163, 167, 220, 220, 221, 224, 226, 227, 247, 256, 259, 265, 273, 281, 290, 311, 325, 335, 339, 342, 369, 388, 402, 414, 424, 432, 437, 456, 466, 529, 529, 542, 545, 557, 576, 577, 583, 738, 746, 811, 832], "ζ = 1/4*": [38, 39, 66, 76, 88, 96, 103, 106, 107, 113, 115, 122, 130, 131, 138, 143, 150, 152, 157, 161, 165, 201, 221, 223, 228, 231, 232, 244, 254, 260, 266, 272, 276, 301, 304, 320, 333, 336, 341, 359, 392, 408, 411, 428, 430, 443, 452, 464, 531, 539, 540, 547, 555, 573, 577, 582, 740, 745, 814, 830], "ζ = 1/2": [63, 63, 70, 70, 101, 101, 109, 109, 113, 113, 119, 119, 124, 124, 147, 147, 157, 157, 162, 162, 167, 167, 223, 223, 237, 237, 241, 241, 252, 252, 271, 271, 286, 286, 306, 306, 339, 339, 342, 342, 401, 401, 419, 419, 441, 441, 454, 454, 536, 536, 551, 551, 560, 560, 580, 580, 743, 743, 823, 823]}}, "density_of_states": {"bin_width_cm-1": 50, "percent_of_modes": [0, 9, 16, 10, 9, 11, 10, 6, 4, 5, 7, 6, 0, 0, 1, 2, 3]}, "mean_frequency_cm-1": 315, "mean_frequency_by_element_cm-1": {"Sr": 128, "Sc": 301, "Ta": 183, "O": 401}, "debye_temperature_of_the_mean_frequency_K": 604, "widest_gap_cm-1": 145, "branch_groups": [{"branches": 48, "range_cm-1": [0, 476], "kinetic_energy_percent": {"O": 51, "Sr": 25, "Sc": 12, "Ta": 12}}, {"branches": 8, "range_cm-1": [527, 590], "kinetic_energy_percent": {"O": 99}}, {"branches": 2, "range_cm-1": [735, 761], "kinetic_energy_percent": {"O": 95}}, {"branches": 2, "range_cm-1": [806, 832], "kinetic_energy_percent": {"O": 98}}], "zero_point_energy_meV_per_atom": 58.5, "vibrational_free_energy_meV_per_atom": {"50 K": 58, "100 K": 56, "200 K": 45, "298 K": 26, "600 K": -71, "1000 K": -255}, "vibrational_entropy_J_per_K_mol_atoms": {"50 K": 1.6, "100 K": 6.1, "200 K": 15.2, "298 K": 22.5, "600 K": 37.9, "1000 K": 50.2}, "isochoric_heat_capacity_J_per_K_mol_atoms": {"50 K": 3.8, "100 K": 9.5, "200 K": 16.7, "298 K": 20.1, "600 K": 23.4, "1000 K": 24.4}, "isochoric_specific_heat_at_298_K_J_per_g_K": 0.404, "mean_on_site_force_constant_N_per_m": {"Sr": 104, "Sc": 266, "Ta": 496, "O": 187}, "rms_displacement_along_one_axis_at_298_K_Å": {"Sr": 0.086, "Sc": 0.061, "Ta": 0.054, "O": 0.089}, "rms_displacement_along_one_axis_at_0_K_Å": {"Sr": 0.041, "Sc": 0.038, "Ta": 0.026, "O": 0.059}, "rms_displacement_by_axis_at_298_K_Å": {"Sr": {"a": 0.083, "b": 0.09, "c": 0.084}, "Sc": {"a": 0.061, "b": 0.06, "c": 0.061}, "Ta": {"a": 0.053, "b": 0.053, "c": 0.054}, "O": {"a": 0.086, "b": 0.092, "c": 0.088}}}, "structure": {"cell": {"a": 5.703, "b": 5.704, "c": 9.862, "beta": 125.28}, "sites": [["Sr", "4e", 0.2539, 0.0201, 0.7499], ["Sc", "2a", 0, 0, 0], ["Ta", "2d", 0.5, 0, 0.5], ["O", "4e", 0.197, 0.0098, 0.2569], ["O", "4e", 0.2619, 0.7173, 0.0309], ["O", "4e", 0.3153, 0.2299, 0.0316]], "relaxed_in": "r²SCAN", "starting_structure": "a calculated one from the Materials Project"}, "ground_state": {"method": "r²SCAN", "program": "dft", "energy_above_hull_meV_per_atom": 0, "magnetic_order": "none"}, "notes_on_the_results": {"notes": ["The optical frequencies at Γ are without the shift of the longitudinal modes, which takes none above the highest.", "The zone's boundary is listed only where a wave doubles the cell. The softest mode there has 52% of its kinetic energy on Sr, 27% on Ta and 16% on O, and moves the atoms mostly along b."]}, "run_times": {"this_property": ["r²SCAN single point, 37 runs (20 atoms, 32 k-points): 13 to 23 s each on 4 vCPUs (AMD EPYC), summing to 11 min.", "r²SCAN single point, 108 runs (40 atoms, 16 k-points): 8 to 23 s each on 16 vCPUs, summing to 25 min.", "r²SCAN DFPT permittivity and Born charges with their ground state (20 atoms, 36 k-points, further k-points of its own for the field's response): 13 s on 16 vCPUs (AMD EPYC).", "phonopy, phonon spectrum and thermal properties from given force constants (20 atoms): 5 s on 4 vCPUs (AMD EPYC).", "phonopy, phonon density of states from given force constants (20 atoms): 3 s on 4 vCPUs (AMD EPYC).", "phonopy, phonon dispersion from given force constants (20 atoms): 2 s on 4 vCPUs (AMD EPYC).", "Together these used 7.5 vCPU-hours."]}}